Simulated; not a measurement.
{"formula": "Y5GaSi2", "space_group": "I4/mcm", "property": "relaxed structure and formation energy", "method": {"name": "r²SCAN", "program": "dft", "known_error": "On alloys and other crystals with few anions or none in our tests, it missed measured formation enthalpies by 0.05 eV per atom and volumes by 1.5% on average. Its competing phases and elements may have used any of our builds. Put on one zero, their energies agreed within 0.13 meV per atom in nine of ten, but about one magnetic run in fifty ended in another state."}, "notes": ["A learned potential took the relaxation's first steps, and DFT finished it. No distortion of lower symmetry was looked for, except any that an order of spins or orbitals brings, so the crystal may be unstable against one.", "The hull is built from a list of measured and predicted phases of these elements, in the same method. Most of those were relaxed by a learned potential and then loosely by DFT, which in a few left the potential's cell as it was.", "In our tests the cohesive energies of 22 transition metals missed by 0.4 eV per atom on average, and a compound carries its elements' errors in proportion.", "The states at the Fermi level are averaged over about 0.1 eV.", "A label such as Y1 counts that element's sites, in the structure's order.", "The formation energy is relative to hcp Y (ferromagnetic in r²SCAN, unlike the real metal; the moments lower that metal by about 40 meV per Y atom), α-Ga and diamond Si.", "Our list of phases has no other structure of this formula, so none was compared."], "caution": "Some of these results are doubtful; see the notes after them.", "structure": {"cell": {"a": 7.606, "c": 13.775}, "sites": [["Y", "4c", 0, 0, 0], ["Y", "16l", 0.1701, 0.6701, 0.1425], ["Ga", "4a", 0, 0, 0.25], ["Si", "8h", 0.374, 0.874, 0]], "relaxed_in": "r²SCAN", "before_relaxation": {"source": "a calculated one from the Alexandria database", "space_group": "I4/mcm", "cell": {"a": 7.579, "c": 13.891}, "sites": [["Y", "4c", 0, 0, 0], ["Y", "16l", 0.1719, 0.6719, 0.1425], ["Ga", "4a", 0, 0, 0.25], ["Si", "8h", 0.3763, 0.8763, 0]]}}, "values": {"formation_energy_eV_per_atom": -0.705, "energy_above_hull_meV_per_atom": 23, "cohesive_energy_eV_per_atom": 4.8, "band_gap_eV": 0.0, "states_at_fermi_level_per_eV_per_atom": 0.53, "unenhanced_sommerfeld_coefficient_mJ_per_K2_per_mol_of_atoms": 1.24, "density_g_per_cm3": 4.75, "volume_Å3_per_atom": 24.9, "magnetic_order": "ferromagnetic", "kind_of_order_is_decided_in_this_method": false, "net_moment_μB_per_formula_unit": 0.48, "dimensions_of_bonding": 3, "is_polar": false, "nearest_neighbours_Å": {"Si–Si": 2.71, "Y–Si": 2.94, "Y–Ga": 3.19}, "neighbours": {"Y1": "4 Si at 3.00 Å, 8 Y at 3.44 Å and 2 Ga at 3.44 Å", "Y2": "3 Si (1 at 2.94 and 2 at 3.01 Å), 2 Ga at 3.19 Å and 4 Y (1 at 3.42, 2 at 3.44 and 1 at 3.66 Å)", "Ga": "10 Y (8 at 3.19 and 2 at 3.44 Å)", "Si": "1 Si at 2.71 Å and 8 Y (2 at 2.94, 2 at 3.00 and 4 at 3.01 Å)"}, "lowest_mixture_of_other_formulas": [{"formula": "Y5Si3", "space_group": "P6_3/mcm", "share_of_atoms": 0.619, "formation_energy_eV_per_atom": -0.784, "structure_is_from": "the Materials Project"}, {"formula": "Y12Ga7Si", "space_group": "I4/mcm", "share_of_atoms": 0.357, "formation_energy_eV_per_atom": -0.677, "structure_is_by_analogy": true}, {"formula": "Y", "share_of_atoms": 0.024}], "energy_above_that_mixture_meV_per_atom": 23}, "notes_on_the_results": {"notes": ["The relaxed crystal is itself among the listed phases, one from Alexandria.", "The magnetic order is undecided, since the lowest states are too close to rank with confidence. DFT often gives a metal weak moments that the real one lacks, so this one's may not be real."]}, "run_times": {"relaxation_and_ground_state": ["The learned potential PET-MAD, first guess at the structure, which DFT may not use (16 atoms): 9 s on 4 vCPUs (AMD EPYC).", "r²SCAN single point, 4 runs (16 atoms): from 10 s (5×5×5 k-mesh, light settings) to 22 s (245 k-points) on 4 vCPUs (AMD EPYC), summing to 75 s.", "r²SCAN single point, 8 runs (16 atoms, spin-polarised): from 9 s to 49 s (both of those: 5×5×5 k-mesh, light settings) on 16 vCPUs (AMD EPYC), summing to 3.4 min.", "r²SCAN relaxation, 3 runs (16 atoms): from 11 s (5×5×5 k-mesh, 4 steps) to 24 s (5×5×5 k-mesh, spin-polarised, 5 steps) on 16 vCPUs (AMD EPYC), summing to 50 s.", "r²SCAN single point with band energies (16 atoms, 245 k-points, bands at 70 k-points, spin-polarised): 45 s on 16 vCPUs (AMD EPYC).", "Together these used 85 vCPU-minutes."]}}